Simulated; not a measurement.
{"formula": "K3Y2PaTe6", "space_group": "C2/m", "property": "band gap", "method": {"name": "HSE06, without phonons or spin–orbit coupling", "program": "dft", "known_error": "In our tests HSE06 left no gap in two magnets that are measured to have one of about 1 eV or more."}, "notes": ["The calculation keeps the crystal's symmetry, so it could miss a gap that needs orbitals or charges to order, or atoms to pair.", "The remaining notes are on the crystal's structure and ground state.", "Few compounds of Pa have been made, so a missing competing phase is likelier than usual.", "A partly filled 5f shell has several states in r²SCAN, and a calculation can end in one that is up to 0.1 eV per atom above the lowest, with another gap and another ranking of the magnetic orders. In our tests, r²SCAN's volumes for metals with moments on uranium, plutonium or americium ran from 6% too small to 15% too large.", "The ground state's moments on protactinium are the spins alone, without the orbital moments that spin–orbit coupling brings. The real moments on protactinium, and their order, may be quite different, and in many such metals they vanish.", "DFT can miss strong correlation in the 5f bands of protactinium, so the real states at the Fermi level may be quite different.", "r²SCAN+rVV10 can give a metal moments that are too large, or that the real one lacks, and can choose the wrong order."], "caution": "Some of these results are doubtful; see the notes after them.", "values": {"band_gap_eV": 0.0}, "structure": {"cell": {"a": 7.763, "b": 13.438, "c": 8.527, "beta": 107.68}, "sites": [["K", "2a", 0, 0, 0], ["K", "4g", 0, 0.335, 0], ["Y", "4h", 0, 0.168, 0.5], ["Pa", "2d", 0, 0.5, 0.5], ["Te", "4i", 0.2328, 0, 0.7137], ["Te", "8j", 0.2409, 0.3315, 0.7152]], "relaxed_in": "r²SCAN+rVV10", "starting_structure": "a calculated one from the Alexandria database"}, "ground_state": {"method": "r²SCAN+rVV10", "program": "dft", "energy_above_hull_meV_per_atom": 21, "band_gap_eV": 0.0, "band_gap_with_spin_orbit_eV": 0.0, "magnetic_order": "ferromagnetic", "kind_of_order_is_decided_in_this_method": false}, "notes_on_the_results": {"notes": ["It isn't counted as a half-metal in HSE06: the minority spin has a gap of 2.16 eV, but the Fermi level lies at or beyond its upper edge.", "HSE06's state is the lower of two that were found with the d or f orbitals filled differently, by 4 meV per atom.", "The remaining notes are on the crystal's structure and ground state.", "The magnetic order is undecided, since an order that lay near or below parallel spins in rougher runs has no final run on this structure."]}, "run_times": {"this_property": ["HSE06 single point with band energies, 2 runs (12 atoms, 48 k-points, bands at 11 k-points, spin-polarised): 27 to 66 min each on 32 vCPUs (Intel Xeon).", "PBEsol+U single point, 2 runs (12 atoms, 8 k-points, spin-polarised): 24 s to 6.0 min each on 4 vCPUs (Intel Xeon).", "PBEsol+U search for the lowest filling of the orbitals (12 atoms, 8 k-points, spin-polarised, light settings): 4.4 min on 4 vCPUs (Intel Xeon).", "Together these used 50 vCPU-hours."]}}